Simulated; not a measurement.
{"formula": "HgZnS2", "space_group": "Cm", "property": "point defect", "of": {"defect": "Li on Hg's site", "site": ["Hg", "2a", 0, 0, 0]}, "method": {"name": "HSE06 supercell at one k-point, with the atoms held where r²SCAN left them after a search in PBEsol, and corrected for its size", "program": "VASP 6.6.1, with our DFT code for the band gap and the permittivities, and pydefect 0.10.1 for the correction"}, "notes": ["Charges from +1 to −1 were calculated, in a supercell of 48 atoms whose images lie 10.6 Å apart. There, at one mean-value k-point, away from Γ, VASP relaxed eleven defect structures with PBEsol, and then, with r²SCAN, the best at each charge that the defect held. A relaxation stops, often at its first step in the second functional, once it is predicted to gain under 4 meV more in the first or 8 meV in the second, and that gain is counted. One that runs out of steps may have up to 50 meV left. The size correction (after Kumagai and Oba) uses a static permittivity of 12.5 to 16.0 by axis. Of two sites it is on the one that is lowest at a charge of −1, by 0.00 eV in PBEsol. Its other charges were started only there, and on another site its levels may differ.", "This Li has no valence electron left to give once the defect's charge is −1, so at +1 the further holes are on the host's atoms. Only the nearest neighbours are listed, so longer bonds may be left out."], "caution": "The crystal's structure or ground state is in some doubt; see the notes after the results.", "structure": {"cell": {"a": 13.21, "b": 3.96, "c": 6.98, "beta": 99.4}, "sites": [["Hg", "2a", 0, 0, 0], ["Hg", "2a", 0.2428, 0, 0.7271], ["Zn", "2a", 0.4916, 0, 0.4785], ["Zn", "2a", 0.7483, 0, 0.2392], ["S", "2a", 0.1968, 0, 0.0686], ["S", "2a", 0.4386, 0, 0.7799], ["S", "2a", 0.6703, 0, 0.5165], ["S", "2a", 0.9279, 0, 0.317]], "relaxed_in": "r²SCAN", "starting_structure": "a calculated one from the Alexandria database"}, "values": {"host_band_gap_eV": 1.52, "stable_charges": [1, -1], "transition_levels": [{"charges": "+1/-1", "above_valence_band_eV": 0.27, "below_conduction_band_eV": 1.25}]}, "ground_state": {"method": "r²SCAN", "program": "our DFT code", "energy_above_hull_meV_per_atom": 29, "magnetic_order": "none"}, "notes_on_the_results": {"notes": ["VASP then ran HSE06 on two of the defect's structures and on the perfect cell, with the atoms held. Those are the states that were stable in r²SCAN or might become so, and the hybrid hasn't tested any other charge. The valence-band top is the perfect cell's highest level, moved by r²SCAN's step from its k-point to the true top, and the gap of 1.5 eV is HSE06's by our DFT code. These values leave out spin–orbit coupling, which hardly changes the ground state's gap.", "As the Fermi level rises through the gap, the defect's charge goes from +1 to −1. (+1/−1) lies 0.27 eV above the valence-band top and 1.25 eV below the conduction-band bottom. It takes more than one electron at once (negative U), and there the charge 0 lies 0.24 eV higher by a hydrogen-like estimate.", "Counting from the valence-band top, the study from r²SCAN's energies, in the same gap, has (+1/−1) at 0.17 eV.", "At a charge of −1, it has 4 S at 2.44 Å, where Hg had 4 S at 2.56 Å. At a charge of +1, it has 4 S at 2.34 to 2.45 Å, where Hg had 4 S at 2.56 Å, and lies 0.4 Å off the site, and 2 S atoms have moved 0.9 to 1.0 Å off their sites, and two S have formed a bond of 2.10 Å.", "The remaining notes are on the crystal's structure and ground state.", "Without spin–orbit coupling, a narrow gap in r²SCAN of a compound of Sb, Te, Hg or Tl can be too wide as well as too narrow."], "on_the_method": {"known_error": "Only two deep acceptors' levels were checked, which were 0.06 and 0.13 eV deeper than measured."}}, "run_times": {"this_property": ["Our DFT code, r²SCAN single point (8 atoms, 60 k-points): 12 s on 4 vCPUs (Intel Xeon).", "Our DFT code, HSE06 single point (8 atoms, 80 k-points): 56 s on 16 vCPUs (Intel Xeon).", "Our DFT code, r²SCAN single point with band energies (8 atoms, 135 k-points, bands at 4 k-points): 21 s on 4 vCPUs (Intel Xeon).", "Our DFT code, r²SCAN DFPT Γ-point phonons, permittivity and Born charges with their ground state (8 atoms, 128 k-points, further k-points of its own for the field's response): 67 s on 16 vCPUs (AMD EPYC).", "pydefect, finite-size charge corrections, 12 runs: 2 to 3 s each on 4 vCPUs, summing to 29 s.", "Its runs, timed or not, include those on the perfect crystal, and the semilocal search for the defect's structures."]}}